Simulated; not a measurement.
{"step": "CH* → C* + H*", "covered_by": "I*, 6 in the cell, or 6.0 a nm²", "face": "Rh(111)", "about": "Part of a network of reactions for the thermal atomic layer deposition of Rh on itself. The slab was cut from the crystal at rev-vdW-DF2's lattice (a = 3.811 Å), and is 6.6 Å thick, with its lowest 50% of atoms held. In rev-vdW-DF2's tests of this slab with Cl, CO and an adatom, a finer k-mesh than the energies' moved an energy of adsorption by up to 0.01 eV (0.6%), a wider cell (where the site was the same) by 0.04 eV (2.1%), and more held layers by 0.06 eV (3.0%), where the percentages are of those energies' mean size. The clean slab has no moment in rev-vdW-DF2, but r²SCAN+rVV10 has a magnetic state that is 3 meV an atom lower, which isn't used.", "method": "Plane-wave PAW DFT in our DFT code. rev-vdW-DF2 made the structures and vibrations, from starts that learned potentials proposed, and r²SCAN+rVV10, optB88-vdW and RPBE are single points on those structures. optB88-vdW is close kin to rev-vdW-DF2, so their agreement shows little. RPBE has no dispersion, so it binds large fragments too weakly, to the slab and to each other. A star marks what is adsorbed. Energies are electronic, with no zero-point energy unless they say so. PET-MAD ran with D3 dispersion. The slab is Rh64, with its lowest 32 atoms held, in a cell of 1.01 nm² by 22.5 Å, with a dipole correction. Its k-mesh is 2×2 shifted for structures and 3×3 shifted for energies, which are extrapolated from a Gaussian smearing of 0.2 eV. Each energy had a search for lower electronic states. rev-vdW-DF2's also tested for a magnet, and the other methods have spin only where it found one. In a bond or a structure the slab's atoms are marked (s) and the layer's (l), and z is from the slab's highest atom under the layer alone. Atoms count as bonded within 1.22 times the sum of their covalent radii plus 0.1 Å, and hollows of different stacking aren't told apart. Wavenumbers are with the slab held still, so by the reduced mass the stretch of a bond to one of its atoms is too low, by up to about half where that atom is much the lighter. The layer is held still too, so the stretch of a heavy atom's bond to one of its light atoms can be several times too low. The layer's copies are spectators, and whatever the equation names is added to them. Every structure has that same count, which stay whole on the slab but are arranged anew, and its energy is taken against the layer alone, as its own search arranged it, which needn't be the lowest way. What is added can squeeze the spectators into the rest of a small cell, which can cost more than on a wide face at this coverage. Only a metal atom that is added, bare or in a complex, may bond to spectators, and not if one of its ligands is their like. Any other bond to one counts as another species, and so as another step. Whether such a layer would form, or last at a process's temperature, isn't tested here. Each reactant and product is at its lowest found, in a cell of its own with the whole layer.", "the_layer_alone_in_rev-vdW-DF2": {"copies_by_their_bonds": {"I to 3 Rh": 4, "I to 1 Rh": 1, "I to 2 Rh": 1}}, "search": "The learned potential PET-MAD began 18 scans and 40 guesses with the bonds half made, tried tops in 64 further arrangements of the spectators, and refined the lowest. DFT tried 3 of its lowest paths, and a lower one may exist. Moves between sites, of the spectators too, are taken to be faster than the step.", "known_errors": ["Against 15 barriers of small molecules on Ru, Rh, Ir and NiAl, derived from measurements (three are those of functionals that match molecular beams, one of them RPBE), the mean absolute error was 0.41 eV (46% of the mean size) in rev-vdW-DF2, 0.50 (55%) in r²SCAN+rVV10, 0.35 (39%) in optB88-vdW and 0.16 (18%) in RPBE. On average rev-vdW-DF2 put the 7 from the gas 0.56 eV (77%) too low, the 5 splittings on the surface 0.29 eV (31%) too low and the 3 recombinations 0.28 eV (22%) too high. In rev-vdW-DF2, 29 differences between them of over 0.2 eV (0.87 on average) were 58% off, and 86% had the right sign. So rev-vdW-DF2 missed our pass mark (0.2 eV and 25%, with differences under 50% off and 85% right in sign). RPBE met it. Trends between faces are barely tested. No measured case had a halogen, a precursor or a large ligand, or was on Mo or a silicide.", "That check is of clean faces. Among spectators only two values were checked, water's binding among O on Ru and CO's barrier to burning among O on Rh (with 0.44 of a layer, against the measured 0.5), and the mean absolute error was 0.18 eV (20% of the mean size) in rev-vdW-DF2, 0.33 (37%) in r²SCAN+rVV10, 0.18 (21%) in optB88-vdW and 0.27 (30%) in RPBE. These are too few for a pass.", "A lower arrangement may exist. A fragment that is no step's reactant has seldom had such a start.", "Of 161 random states and tops on covered faces, a search twice as long from another seed found one lower by over 0.1 eV for 29 (18%), by 1.12 eV at most, and only a higher one for 25. It found one for 1 of the 2 that had none.", "In 14 random cases with no spin in the narrower cells, VASP's r²SCAN+rVV10 gave the saddles' heights over their two ends within 0.008 eV of this program's on average (1.0% of their mean size), and 0.04 eV at worst."], "outcome": "The top is a saddle that was converged on DFT's forces, with a negative curvature along its mode. DFT relaxations from its two sides gave the structures before and after it. Those could stop at 0.05 eV/Å, so either may be a shelf and no true minimum.", "top_above_the_reactants_eV": {"covered": {"rev-vdW-DF2": 1.37, "r²SCAN+rVV10": 1.38, "optB88-vdW": 1.41, "RPBE": 1.44, "range": "0.07 eV, 5% of their mean size (0.04 eV without RPBE)"}, "clean": {"rev-vdW-DF2": 1.03, "r²SCAN+rVV10": 0.98, "optB88-vdW": 1.09, "RPBE": 1.1}}, "top_above_the_products_eV": {"covered": {"rev-vdW-DF2": 0.67, "r²SCAN+rVV10": 0.75, "optB88-vdW": 0.66, "RPBE": 0.67, "range": "0.09 eV, 13% of their mean size (0.09 eV without RPBE)"}, "clean": {"rev-vdW-DF2": 0.74, "r²SCAN+rVV10": 0.82, "optB88-vdW": 0.74, "RPBE": 0.73}}, "reaction_energy_eV": {"covered": {"rev-vdW-DF2": 0.7, "r²SCAN+rVV10": 0.63, "optB88-vdW": 0.76, "RPBE": 0.77, "range": "0.14 eV, 20% of their mean size (0.13 eV without RPBE)", "signs": "agree"}, "clean": {"rev-vdW-DF2": 0.28, "r²SCAN+rVV10": 0.17, "optB88-vdW": 0.35, "RPBE": 0.37}}, "rise_of_the_top_from_the_clean_face_eV": {"rev-vdW-DF2": 0.85, "r²SCAN+rVV10": 0.96, "optB88-vdW": 0.82, "RPBE": 0.93, "range": "0.14 eV, 16% of their mean size (0.14 eV without RPBE)", "signs": "agree"}, "rates": {"about": "By transition-state theory, at kT/h over the highest in free energy of the top and the two sides, with no tunnelling, diffusion or count of equivalent paths. Where two fragments meet, a constant is per site, and is to be multiplied by both coverages. The adsorbate's atoms vibrate harmonically on a rigid slab, with imaginary modes and those under 50 cm⁻¹ raised to that, which understates the entropy of what is loosely bound. They leave out the layer's own vibrations and the entropy of its arrangements.", "°C": [200, 300, 400], "forward": {"rev-vdW-DF2_zero_point_change_to_the_top_eV": -0.14, "rev-vdW-DF2_prefactor_over_the_top_at_300_°C_per_s": "1.4e+13", "log10_rate_constant_per_s": {"rev-vdW-DF2": [0.0, 2.3, 4.0], "r²SCAN+rVV10": [-0.1, 2.3, 3.9], "optB88-vdW": [-0.5, 2.0, 3.7], "RPBE": [-0.7, 1.8, 3.5], "range": [0.7, 0.5, 0.5], "range_without_RPBE": [0.5, 0.3, 0.3]}}, "backward": {"rev-vdW-DF2_zero_point_change_to_the_top_eV": -0.04, "rev-vdW-DF2_prefactor_over_the_top_at_300_°C_per_s": "1.4e+13", "log10_rate_constant_per_s": {"rev-vdW-DF2": [6.3, 7.6, 8.5], "r²SCAN+rVV10": [5.5, 6.9, 7.9], "optB88-vdW": [6.4, 7.7, 8.5], "RPBE": [6.4, 7.6, 8.5], "range": [0.9, 0.8, 0.6], "range_without_RPBE": [0.9, 0.8, 0.6]}}}, "in_rev-vdW-DF2": {"apart": {"CH*": "C to 3 Rh", "C*": "C to 3 Rh", "H*": "H to 3 Rh"}, "along_the_path": {"before": {"eV_against_the_top_on_the_structures_mesh": -1.35, "parting_C1–H2_Å": 1.1, "bonded": "C to 3 Rh"}, "top": {"eV_against_the_top_on_the_structures_mesh": 0.0, "parting_C1–H2_Å": 1.65, "bonded": "C to 3 Rh; H to 1 Rh"}, "after": {"eV_against_the_top_on_the_structures_mesh": -0.5, "parting_C1–H2_Å": 2.7, "bonded": "C to 3 Rh; H to 3 Rh"}}, "at_the_top": {"bonds_to_the_slab_Å": {"C1–Rh(s)": [1.88, 1.91, 1.92], "H2–Rh(s)": [1.62]}, "bader_charge_e": -0.32, "bader_charges_e": {"C1": -0.35, "H2": 0.03}, "work_function_eV": {"the_layer_alone": 4.68, "with_it": 4.79}, "wavenumbers_cm-1": "806i 388 491 534 544 1819", "to_the_nearest_spectators_Å": ["H2–I(l) 3.36", "H2–I(l) 3.53", "C1–I(l) 3.54"], "structure_Å": "C1 0.00 0.00 0.99; H2 -0.16 1.54 1.57; Rh(s) -1.43 -0.81 0.02; Rh(s) 1.34 -0.81 -0.04; Rh(s) -0.07 1.61 -0.05; I(l) 2.76 3.13 2.08; I(l) -0.71 4.96 2.22; I(l) 1.05 -3.14 2.23"}}, "run_times": ["a search for a fragment's layers with the learned potential PET-MAD (74 atoms): 710 s on 16 vCPUs (AMD EPYC).", "anneals by molecular dynamics, and relaxations with a learned potential, and not DFT (70 atoms): 115 s on one shared H100.", "relaxations with a learned potential, and not DFT (70 atoms): 1 s on one shared H100.", "rev-vdW-DF2 relaxation of a slab in our DFT code, 4 runs (70 atoms): 47 to 115 s each on 16 vCPUs (AMD EPYC).", "rev-vdW-DF2 single point on a slab in our DFT code, with a search for lower electronic states, 3 runs (70 to 72 atoms): 24 to 491 s each on 16 vCPUs (AMD EPYC, Intel Xeon).", "a search for a fragment's poses with the learned potential PET-MAD (66 atoms): 58 s on 16 vCPUs (AMD EPYC).", "a search for a step's saddles with the learned potential PET-MAD, 2 runs (66 to 72 atoms): 444 to 749 s each on 16 vCPUs (AMD EPYC).", "a search for a fragment's poses among spectators with the learned potential PET-MAD (72 atoms): 180 s on 16 vCPUs (AMD EPYC).", "rev-vdW-DF2 search for a saddle and its ends in our DFT code, with the learned potential PET-MAD choosing the steps (72 atoms): 893 s on 16 vCPUs (AMD EPYC).", "r²SCAN+rVV10 single point on a slab in our DFT code, with a search for lower electronic states, 2 runs (70 to 72 atoms): 101 to 148 s each on 16 vCPUs (AMD EPYC).", "optB88-vdW single point on a slab in our DFT code, with a search for lower electronic states, 2 runs (70 to 72 atoms): 30 to 73 s each on 16 vCPUs (AMD EPYC, Intel Xeon).", "RPBE single point on a slab in our DFT code, with a search for lower electronic states, 2 runs (70 to 72 atoms): 32 to 52 s each on 16 vCPUs (AMD EPYC).", "rev-vdW-DF2 force constants of an adsorbate by finite differences in our DFT code (72 atoms): 187 s on 16 vCPUs (AMD EPYC)."]}